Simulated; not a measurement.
{"formula": "SrAg2Si2", "space_group": "I4/mmm", "property": "vacancy", "of": {"defect": "Ag vacancy", "charge": 0}, "method": {"name": "r²SCAN supercell, relaxed in a fixed cell", "program": "dft", "known_error": "In 25 pure metals the vacancy's energy was 0.3 eV from the measured one on average and up to 1.1 eV off; no alloy or metallic compound was checked, and of magnetic compounds only two oxides, whose O vacancies were 0.3 and 0.9 eV too high."}, "notes": ["It is in a supercell of 50 atoms that repeats every 9.8 Å."], "caution": "Some of these results are doubtful; see the notes after them.", "values": {"formation_energy_with_its_atom_put_in_its_element_eV": 1.2, "the_same_with_no_atom_moved_eV": 1.27, "element_as": "fcc Ag (space group Fm-3m)", "change_of_net_moment_muB": 0.0}, "structure": {"cell": {"a": 4.386, "c": 10.506}, "sites": [["Sr", "2a", 0, 0, 0], ["Ag", "4d", 0, 0.5, 0.25], ["Si", "4e", 0, 0, 0.3891]], "relaxed_in": "r²SCAN", "starting_structure": "a measured one from the Crystallography Open Database"}, "ground_state": {"method": "r²SCAN", "program": "dft", "energy_above_hull_meV_per_atom": 9, "magnetic_order": "none"}, "notes_on_the_results": {"notes": ["Relaxing moves the nearest atoms: 4 Si by 0.02 Å outwards; 4 Ag by 0.03 Å inwards.", "A learned potential (PET-OMat) gave DFT its first guess, and found no other low minimum by pushing the atoms around this vacancy.", "The crystal lies above a mixture that has elemental Ag, so Ag's chemical potential in it may be above the element's, which would raise the energy by as much."]}, "run_times": {"this_property": ["The learned potential PET-OMat, relaxations of a supercell with a vacancy (49 atoms, 1 defect position): 28 s on 16 vCPUs (Intel Xeon).", "r²SCAN relaxation in a fixed cell, 2 runs (18 k-points, 4 steps): 39 s (50 atoms) and 44 s (49 atoms) on 16 vCPUs (AMD EPYC).", "r²SCAN single point, 5 runs: from 24 s (5 atoms, 1,500 k-points) to 2.9 min (49 atoms, 150 k-points) on 16 vCPUs (AMD EPYC), summing to 5.8 min.", "r²SCAN single point (5 atoms, 180 k-points): 11 s on 4 vCPUs (AMD EPYC).", "Together these used 2.1 vCPU-hours.", "Its runs, timed or not, include those on the perfect crystal, but not any shared ones behind its element's energy."]}}